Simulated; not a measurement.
{"formula": "LiZnBO3", "space_group": "P-1", "property": "effective masses", "method": {"name": "r²SCAN without spin–orbit coupling or phonons, as the bare bands' conductivity masses, averaged over each edge's carriers at 300 K", "program": "The DFT code and BoltzTraP2 26.3.1", "known_error": "In our tests against HSE06 with spin–orbit coupling, r²SCAN's mean masses were 8% off for the electrons of 12 semiconductors and 13% off for the holes of nine, which were mostly too light."}, "notes": ["A carrier's mass is the harmonic mean over directions.", "The distance to the next band is the least at one k-point, among the states within 0.1 eV of the edge.", "Values are capped at 50 mₑ. A heavier mass is only rough, and the interpolation's noise can make it far too light.", "The remaining notes are on the crystal's structure and ground state.", "The gap in r²SCAN is typically 20 to 30% too narrow, by our tests."], "values": {"electron_mass_mₑ": 0.51, "electron_masses_by_direction_mₑ": {"at 15° from [1−1−1]": 0.48, "at 29° from the normal to the bc plane": 0.5, "at 22° from b": 0.54}, "electron_density_of_states_mass_mₑ": 0.5, "effective_density_of_conduction_states_at_300_K_per_cm3": 8.9e+18, "conduction_bottom_at": "Γ", "distance_to_the_next_conduction_band_eV": 2.37, "hole_mass_mₑ": 3.0, "hole_masses_by_direction_mₑ": {"at 8° from [1−10]": 1.8, "at 8° from [111]": 2.2, "at 11° from [11−1]": "over 50"}, "hole_density_of_states_mass_mₑ": 8.6, "effective_density_of_valence_states_at_300_K_per_cm3": 6.4e+20, "valence_top_at": "Γ", "distance_to_the_next_valence_band_eV": 0.09}, "structure": {"cell": {"a": 5.06, "b": 6.006, "c": 7.989, "alpha": 103.46, "beta": 89.96, "gamma": 90.47}, "sites": [["Li", "2i", 0.1733, 0.2723, 0.1029], ["Li", "2i", 0.1774, 0.9693, 0.7738], ["Zn", "2i", 0.322, 0.1551, 0.4204], ["Zn", "2i", 0.3426, 0.4618, 0.7829], ["B", "2i", 0.1737, 0.6641, 0.4133], ["B", "2i", 0.3341, 0.8368, 0.0759], ["O", "2i", 0.0983, 0.3253, 0.5988], ["O", "2i", 0.2007, 0.9965, 0.1973], ["O", "2i", 0.2004, 0.7343, 0.9273], ["O", "2i", 0.3, 0.8345, 0.5346], ["O", "2i", 0.3064, 0.4901, 0.3045], ["O", "2i", 0.4034, 0.2128, 0.9025]], "relaxed_in": "r²SCAN", "starting_structure": "a calculated one from the Materials Cloud three-dimensional crystals database, as copied in the data set Massive Atomic Diversity"}, "ground_state": {"method": "r²SCAN", "program": "dft", "energy_above_hull_meV_per_atom": 0, "magnetic_order": "none"}, "notes_on_the_results": {"notes": ["Holes, whose edge lies at Γ: 1.84 mₑ at 8° from [1−10], 2.25 at 8° from [111] and 68 at 11° from [11−1], with a harmonic mean of 3.00. Their density-of-states mass, with all bands and valleys, is 8.62 mₑ. At the edge's own wavevector, the next band lies 0.46 eV lower. Among the states within 0.1 eV of the edge, that vertical distance falls to about 0.09 eV."]}, "run_times": {"this_property": ["r²SCAN single point with band energies, 5 runs (24 atoms, 48 k-points): from 12 s (bands at 114 k-points) to 21 s (bands at 320 k-points) on 16 vCPUs (AMD EPYC), summing to 87 s.", "BoltzTraP2, band interpolation and Boltzmann transport (24 atoms, 5 bands, 642 irreducible k-points): 10 s on 4 vCPUs (AMD EPYC).", "Together these used 24 vCPU-minutes."]}}